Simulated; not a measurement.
{"formula": "DyCuSn", "space_group": "P6_3/mmc", "property": "Seebeck coefficient against doping and temperature", "of": {"carriers": "holes"}, "method": {"name": "Boltzmann equation at a constant relaxation time, on r²SCAN's bands with spin–orbit coupling", "program": "VASP 6.6.1 and BoltzTraP2 26.3.1", "known_error": "In our tests on six undoped semimetals at 300 K, it had the wrong sign in four, and missed the measured coefficients by 9 to 177 μV/K. In later tests with our DFT code on ScAs and WSi₂, whose bands overlap by over 1 eV, it had the right signs, and missed their small coefficients by up to 7 μV/K. Our only test on a doped crystal whose bands overlap by over 0.1 eV in r²SCAN was Cu₃SbSe₄, which is really a semiconductor, and there it missed measured coefficients by up to 340 μV/K."}, "notes": ["The bands are VASP's, with its own PAW files, since our DFT code can't give spin–orbit coupling with the PAW files that we made to hold 4f in the core. So their gap without the coupling can differ from the ground state's.", "Each mass is that of one parabolic band with as many holes and the same conductivity or Seebeck coefficient. Those are of the holes alone, and count the undoped crystal's own among them.", "The values without an axis are for grains of all orientations side by side.", "While one sign of carrier conducts, the coefficient depends on how the relaxation time changes with energy, and not on its length. The second set of values has scattering in proportion to the density of states, which in doped crystals missed measurements by more, nearly always falling short, and sometimes had the wrong sign. Among undoped semimetals it had the measured sign in CoSi, NbP, NbAs, TaAs and ScAs, but on r²SCAN's bands not in Fe₂VAl.", "Doping only moves the Fermi level in the static crystal's bands, which is crude at 10²¹ per cm³. Phonon drag and polarons are left out, and whether the crystal can be so doped or so heated isn't calculated.", "The remaining notes are on the crystal's structure and ground state.", "A real form can lie above another if it is made at high pressure or temperature. DFT can also misrank two forms, as r²SCAN puts rutile above anatase, and hcp Co above bcc.", "Dy is calculated as trivalent, with its 4f electrons held in the core, so their moment and levels are left out. Its PAW file is pslibrary's, regenerated with an added f projector that was set by agreement with VASP.", "The ground state's values with spin–orbit coupling are our DFT code's without it, plus the changes that VASP finds in r²SCAN, since our DFT code can't add it with our PAW files that hold 4f electrons in the core."], "caution": "Some of these results are doubtful; see the notes after them.", "structure": {"cell": {"a": 4.466, "c": 7.507}, "sites": [["Dy", "2a", 0, 0, 0], ["Cu", "2c", "1/3", "2/3", 0.25], ["Sn", "2d", "1/3", "2/3", 0.75]], "relaxed_in": "r²SCAN", "starting_structure": "a calculated one from the Materials Project"}, "values": {"net_doping_per_cm3": [1e+18, 1e+19, 1e+20, 1e+21], "seebeck_coefficient_microvolt_per_K": {"300 K": [-3, -3, -3, -4], "600 K": [-7, -7, -7, -7], "900 K": [-11, -11, -10, -7]}, "seebeck_coefficient_with_scattering_by_density_of_states_microvolt_per_K": {"300 K": [8, 8, 7, 1], "600 K": [13, 13, 12, 4], "900 K": [15, 15, 14, 6]}, "seebeck_coefficient_by_axis_microvolt_per_K": {"a": {"300 K": [-5, -5, -5, -7], "600 K": [-11, -11, -11, -13], "900 K": [-15, -15, -16, -16]}, "c": {"300 K": [7, 7, 7, 9], "600 K": [12, 12, 13, 19], "900 K": [12, 12, 13, 28]}}, "conductivity_over_relaxation_time_1e18_per_ohm_m_s": {"300 K": [200, 200, 200, 190], "600 K": [200, 200, 200, 190], "900 K": [200, 200, 200, 190]}, "conductivity_over_relaxation_time_by_axis_1e18_per_ohm_m_s": {"a": {"300 K": [250, 250, 250, 230], "600 K": [250, 250, 250, 230], "900 K": [250, 250, 250, 230]}, "c": {"300 K": [98, 98, 99, 110], "600 K": [100, 100, 100, 110], "900 K": [110, 110, 110, 120]}}, "undoped_seebeck_coefficient_microvolt_per_K": {"300 K": -3, "600 K": -7, "900 K": -11}, "undoped_seebeck_coefficient_with_scattering_by_density_of_states_microvolt_per_K": {"300 K": 8, "600 K": 13, "900 K": 15}, "undoped_seebeck_coefficient_by_axis_microvolt_per_K": {"a": {"300 K": -5, "600 K": -11, "900 K": -15}, "c": {"300 K": 7, "600 K": 12, "900 K": 11}}, "undoped_conductivity_over_relaxation_time_1e18_per_ohm_m_s": {"300 K": 200, "600 K": 200, "900 K": 200}, "undoped_conductivity_over_relaxation_time_by_axis_1e18_per_ohm_m_s": {"a": {"300 K": 250, "600 K": 250, "900 K": 250}, "c": {"300 K": 98, "600 K": 100, "900 K": 110}}, "undoped_carriers_of_each_sign_per_cm3": {"300 K": 1.4e+21, "600 K": 1.4e+21, "900 K": 1.5e+21}, "fermi_level_below_the_valence_band_top_eV": {"300 K": [0.91, 0.92, 0.92, 1.0], "600 K": [0.92, 0.92, 0.93, 1.0], "900 K": [0.93, 0.93, 0.94, 1.01]}, "conductivity_mass_in_electron_masses": {"300 K": [0.42, 0.42, 0.43, 0.46], "600 K": [0.43, 0.43, 0.44, 0.47], "900 K": [0.45, 0.45, 0.45, 0.49]}, "seebeck_mass_in_electron_masses": {"300 K": [0.81, 0.81, 0.8, 0.76], "600 K": [0.8, 0.8, 0.8, 0.79], "900 K": [0.79, 0.79, 0.79, 0.83]}, "overlap_of_these_bands_eV": 1.29}, "ground_state": {"method": "r²SCAN", "program": "our DFT code", "energy_above_hull_meV_per_atom": 52, "magnetic_order_without_4f_moments": "none"}, "notes_on_the_results": {"notes": ["The undoped crystal's own electrons and holes change the coefficient by 10 μV/K or more up to 10²¹ per cm³ at 300 K, up to 10²¹ at 600 K and up to 10²¹ at 900 K, and the second set's often at heavier doping and lower temperature too. Those values, of which some even have their sign reversed, hang on the overlap, and on giving electrons and holes the same relaxation time. r²SCAN can close a real gap. In our DFT code and without spin–orbit coupling, HSE06 gives these bands no gap.", "The bands have an overlap of 1.29 eV, against an overlap of 1.29 eV without spin–orbit coupling. A narrow gap or an overlap can change much with the method, and these results with it. The 4f electrons of Dy are held in the core. That leaves out their moments, which would scatter the carriers, and their levels, which may lie in the gap and trap them.", "Within 0.3 eV of their top, the valence bands have maxima at a point near k = (0, 0, 0.17) (2 valleys, shared by 2 bands) and at a point near k = (0, 0, 0.13) (2 valleys, 0.04 eV lower). Here k is in the reciprocal axes of the conventional cell. Valleys with a barrier of under 15 meV between them count as one.", "BoltzTraP2 interpolated the bands from 719 k-points that symmetry leaves distinct, and misses further points in and around the overlap by about 8 meV.", "If the real crystal has a gap, even HSE06 may leave it too narrow or closed, since the structure was relaxed without one, which can move the bonds that set it.", "The undoped values hang on the overlap, and the coefficient above all on the assumption that electrons and holes have the same relaxation time. At 300, 600 and 900 K the two sets disagree even in its sign, so the bands alone don't settle it.", "No doping that was calculated gives the coefficient the carriers' own sign, so they have no power factor.", "The remaining notes are on the crystal's structure and ground state.", "The crystal lies 52 meV per atom above another structure of this formula, one from the Materials Project in space group P6_3mc."]}, "run_times": {"this_property": ["VASP, r²SCAN single point, 2 runs (6 atoms): 44 s (48 k-points, light settings) and 2.9 min (486 k-points) on 4 vCPUs (AMD EPYC).", "VASP, r²SCAN single point with band energies (6 atoms, 486 k-points, bands at 90 k-points): 2.3 min on 16 vCPUs (AMD EPYC).", "VASP, r²SCAN+SOC single point with band energies, 4 runs (6 atoms, 486 k-points): from 11 min (bands at 36 k-points) to 39 min (bands at 252 k-points) on 16 vCPUs, summing to 1.7 h.", "BoltzTraP2, band interpolation and Boltzmann transport (6 atoms, 22 bands, 719 irreducible k-points): 30 s on 4 vCPUs (AMD EPYC).", "BoltzTraP2, band interpolation and search for valleys (6 atoms, 22 bands, 719 irreducible k-points): 22 s on 4 vCPUs (AMD EPYC).", "Together these used 28 vCPU-hours."]}}